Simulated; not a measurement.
{"formula": "KAlTe2", "space_group": "I4/mcm", "property": "effective masses", "method": {"name": "r²SCAN+rVV10 without spin–orbit coupling or phonons, as the bare bands' conductivity masses, averaged over each edge's carriers at 300 K", "program": "The DFT code and BoltzTraP2 26.3.1", "known_error": "In our tests against HSE06 with spin–orbit coupling, r²SCAN's mean masses were 8% off for the electrons of 12 semiconductors and 13% off for the holes of nine, which were mostly too light."}, "notes": ["A carrier's mass is the harmonic mean over directions.", "The distance to the next band is the least at one k-point, among the states within 0.1 eV of the edge.", "Spin–orbit coupling on its heavy atoms can change the masses markedly.", "Coordinates of k are in the reciprocal axes of the conventional cell.", "The remaining notes are on the crystal's structure and ground state.", "The gap in r²SCAN+rVV10 is typically 20 to 30% too narrow, by our tests.", "With spin–orbit coupling a gap in r²SCAN+rVV10 is usually too narrow, so it needn't be nearer the real one than the gap without."], "caution": "Some of these results are doubtful; see the notes after them.", "structure": {"cell": {"a": 8.559, "c": 6.927}, "sites": [["K", "4a", 0, 0, 0.25], ["Al", "4b", 0, 0.5, 0.25], ["Te", "8h", 0.1654, 0.6654, 0]], "relaxed_in": "r²SCAN+rVV10", "starting_structure": "a calculated one from the Materials Project"}, "values": {"electron_mass_mₑ": 0.36, "electron_masses_by_direction_mₑ": {"in the ab plane": 0.38, "along c": 0.32}, "electron_density_of_states_mass_mₑ": 0.35, "effective_density_of_conduction_states_at_300_K_per_cm3": 5.2e+18, "conduction_bottom_at": "zone-boundary point k = (1, 0, 0)", "distance_to_the_next_conduction_band_eV": 1.57, "hole_mass_mₑ": 0.67, "hole_masses_by_direction_mₑ": {"in the ab plane": 0.58, "along c": 1.0}, "hole_density_of_states_mass_mₑ": 2.2, "effective_density_of_valence_states_at_300_K_per_cm3": 8.1e+19, "valence_top_at": "near k = (0.26, 0.26, 0)", "distance_to_the_next_valence_band_eV": 0.0}, "ground_state": {"method": "r²SCAN+rVV10", "program": "dft", "energy_above_hull_meV_per_atom": 0, "magnetic_order": "none"}, "notes_on_the_results": {"notes": ["With spin–orbit coupling the valence top is at Γ, so the holes' masses may differ from these."]}, "run_times": {"this_property": ["r²SCAN+rVV10 single point with band energies, 2 runs (8 atoms, 32 k-points): 6 s (bands at 1 k-point) and 10 s (bands at 27 k-points) on 4 vCPUs (AMD EPYC).", "r²SCAN+rVV10 single point with band energies, 5 runs (8 atoms, 32 k-points): from 7 s (bands at 320 k-points) to 13 s (bands at 250 k-points) on 16 vCPUs (AMD EPYC), summing to 50 s.", "BoltzTraP2, band interpolation and Boltzmann transport (8 atoms, 4 bands, 640 irreducible k-points): 18 s on 4 vCPUs (AMD EPYC).", "Together these used 16 vCPU-minutes."]}}